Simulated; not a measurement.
{"kind": "a ferroelectric domain wall's energy and its barrier to moving", "material": "MgTe", "phase": "wurtzite (P6₃mc), whose non-polar parent has flat hexagonal layers. That phase is assumed, and needn't be the stable one, nor switch in practice", "condition": "on its own relaxed lattice", "wall": "180° wall on (10-10), the zigzag inversion boundary IDB*", "method": "Plane-wave PAW DFT at 0 K, with no applied field and no zero-point energy, in our DFT code, whose builds are named with the runs below. The main method is r²SCAN+rVV10, on whose forces the structures were relaxed. The periodic cell has 36 sites and two walls, and is 36 Å long. Its first two vectors are the single domain's, and its third was free. The two domains were joined at a plane and relaxed, from 3 starts. The learned potential PET-MAD then relaxed 15 shaken or shifted copies of one wall, and DFT tried 2 of the other forms that it found. The step is a climbing elastic band of 7 images, on which one wall moves by 3.95 Å to its next like place, everywhere at once. PET-MAD relaxed 4 starting paths, and DFT 2 of them, with steps that the potential proposed. All that was done again in r²SCAN and PBEsol, each from its own relaxed crystal. The values in LDA and HSE06 are single points on the main method's structures, stretched to each one's own lattice, which tend to agree better than separate relaxations would. Our DFT code's energies are on a 3×4×1 k-mesh through Γ, where the relaxations had it shifted, at a cutoff of 300 eV. Its search for lower electronic states was on for each of those points, which were closed shells, without spin. A real wall moves far more easily, by small nuclei and with the help of heat.", "numerical_checks": "In a few early wurtzites and PbTiO₃, VASP's wall energies and barriers on the same structures lay within 3% of these. In 19 walls a search three times as wide changed no energy by over 0.1%, and lowered no barrier by over 3.4 mJ/m² (7%). In short cells of 17 wurtzites and PbTiO₃ the RPA's wall energies lay 3 to 14% over r²SCAN's, and its barriers within 9%. In AgI, CuI and CuBr its energies were 25 to 290% higher, and its barriers up to 41%. In nine fluorites its energies lay within 3%, but for the Pbca wall's, which were about 10 mJ/m² (35 to 71%) lower, and its barriers were up to 54% higher. In longer cells GaN's values moved by under 1%, and the energy and barrier of PbTiO₃'s 90° wall by 1.5 and 11%.", "series": ["Domain walls in MgTe, on its own relaxed lattice, changing the wall", "The 180° wall on (10-10), the zigzag inversion boundary IDB*, in bulk MgTe that is strained across its polar axis, changing the biaxial strain", "The 180° wall on (10-10), the zigzag inversion boundary IDB*, in crystals of the wurtzite family on their own lattices, changing the crystal"], "lab_check": "No measured barrier or binding energy was found, nor any directly measured wall energy, so those are unchecked. The main method met five of six marks on walls' structure and gap, which were set beforehand. At GaN's (10-10) wall one domain's Ga layers lie 7.5 pm along c from the other's N layers, against a measured 8 ± 1 (7% less), and the wall expands by 4.7 pm, against 0 ± 4, which is the miss (1.7% of the planes' spacing; Labat et al., doi:10.1021/acsnano.5b03857). That plane is lower than (11-20), as is seen. The gap there is unchanged within 0.4%, where luminescence suggests a fall of 0.55% (arXiv:1607.04036). That met its mark only barely, so small changes of a gap shouldn't be trusted. In GaN with 31% Sc, the steps between facing columns are 2% larger for the metals, and 15% smaller for N, than those imaged in a film that its authors modelled at that share (arXiv:2312.08645).", "wall_energy_mJ_per_m2": {"r²SCAN+rVV10": 72.4, "r²SCAN": 65.2, "PBEsol": 63.7, "LDA": 71.4, "HSE06": 63.1}, "barrier_to_one_step_mJ_per_m2": {"r²SCAN+rVV10": 162.7, "r²SCAN": 160.2, "PBEsol": 149.8, "LDA": 158.7, "HSE06": 155.6}, "agreement": "The methods agree on the sign of the wall's energy, and span 13% of the largest value. The methods agree on the sign of the barrier, and span 8% of the largest value.", "frame": "The wall lies in the xy plane, with the domain A above it and B below, and a step moves it upwards, so that B grows. From the non-polar parent, A's cations are shifted against its anions towards +x, and B's towards −x, and at a 90° wall both towards +z as well. A row is a line of atoms along x.", "in_r²SCAN+rVV10": {"single_domain": {"lattice_Å": {"a": 4.558, "c": 7.43}, "change_of_polarisation_as_the_wall_passes_by_Berry_phases_µC_per_cm2": 87.7}, "expansion_across_the_wall_pm": 7, "offset_of_A's_cation_lattice_from_B's_along_x_and_y_pm": [138, 0], "rows_across_the_wall": {"columns": "element, height above the wall (Å), shift along x (Å) from the middle of its three anions in the basal plane and the two along c", "rows": ["Mg -6.6 -0.920", "Mg -5.3 -0.926", "Mg -2.6 -0.901", "Mg -1.3 -0.852", "Mg 1.3 0.853", "Mg 2.6 0.900", "Mg 5.3 0.927", "Mg 6.6 0.919"]}, "bonds_and_charges": {"about": "An ion's neighbours are the counter-ions within 1.27 times the mean of its three shortest bonds.", "in_a_domain": {"Mg": {"ions_by_number_of_neighbours": {"4": 2}, "shortest_mean_longest_bond_Å": [2.788, 2.79, 2.794], "least_and_most_Bader_charge": [1.61, 1.61]}, "Te": {"least_and_most_Bader_charge": [-1.61, -1.61]}}, "within_2.9_Å_of_the_wall": {"Mg": {"ions_by_number_of_neighbours": {"4": 4}, "shortest_mean_longest_bond_Å": [2.773, 2.787, 2.808], "least_and_most_Bader_charge": [1.61, 1.61]}, "Te": {"least_and_most_Bader_charge": [-1.61, -1.61]}}, "the_same_at_the_top_of_the_step": {"Mg": {"ions_by_number_of_neighbours": {"3": 1, "4": 2}, "shortest_mean_longest_bond_Å": [2.733, 2.771, 2.837], "least_and_most_Bader_charge": [1.6, 1.61]}, "Te": {"least_and_most_Bader_charge": [-1.62, -1.59]}}}, "step": {"wall's_area_in_the_cell_Å2": 33.9, "images'_energies_meV": [0, 24, 221, 344, 117, 345, 221, 26, 0], "share_of_the_step's_dipole_by_formal_charges": [0.0, 0.02, 0.13, 0.27, 0.5, 0.73, 0.87, 0.98, 1.0], "furthest_move": "Mg, by 1.35 Å", "order": "The cell's 2 moving rows go one after another."}}, "in_r²SCAN": {"lattice_Å": {"a": 4.577, "c": 7.457}, "change_of_polarisation_as_the_wall_passes_by_Berry_phases_µC_per_cm2": 86.9}, "in_PBEsol": {"lattice_Å": {"a": 4.561, "c": 7.41}, "change_of_polarisation_as_the_wall_passes_by_Berry_phases_µC_per_cm2": 87.2}, "beyond_DFT": {"about": "Single points in a shorter cell, of 20 atoms, on the main method's structures and lattice. The RPA is on r²SCAN's orbitals, at 570 eV with a screening cutoff of 400 eV, and its convergence wasn't tested. Our DFT code warned of large_rpa_mesh_correction.", "wall_energy_and_barrier_mJ_per_m2": {"RPA": [74, 168], "r²SCAN": [67, 161]}}, "band_edges": {"about": "On the k-mesh, with the potentials lined up in the middles of the domains.", "r²SCAN+rVV10": {"gap_of_a_single_domain_eV": 3.159, "gap_of_the_cell_with_walls_eV": 3.117, "shifts_of_its_valence_and_conduction_edges_eV": [0.06, 0.01]}, "HSE06": {"gap_of_a_single_domain_eV": 3.316, "gap_of_the_cell_with_walls_eV": 3.276, "shifts_of_its_valence_and_conduction_edges_eV": [0.06, 0.02]}}, "structure_in_r²SCAN+rVV10": {"about": "The atoms within 5.5 Å of the plane where the domains were joined, in Å.", "cell": [[7.43, 0.0, 0.0], [0.0, 4.558, 0.0], [0.0, 2.279, 35.686]], "atoms": ["Mg 2.910 0.000 -5.319", "Te 0.117 0.000 -5.266", "Mg -0.791 0.000 -2.624", "Te 3.848 0.000 -2.694", "Mg 2.889 2.279 -1.430", "Te 0.083 2.279 -1.308", "Mg 0.608 2.279 1.444", "Te 3.413 2.279 1.323", "Mg 4.286 4.558 2.640", "Te -0.353 4.558 2.706", "Mg 0.585 4.558 5.331", "Te 3.377 4.558 5.283"]}, "run_times": ["r²SCAN+rVV10 relaxation of the unit cell in our DFT code, with starts or steps proposed by the learned potential PET-MAD, and its Berry phases (4 atoms): 52 s on 8 vCPUs (Intel Xeon).", "r²SCAN+rVV10 relaxations and elastic bands of a clean wall in our DFT code, with starts or steps proposed by the learned potential PET-MAD, 2 runs (20 to 36 atoms): 280 to 1,077 s each on 16 vCPUs (Intel Xeon).", "r²SCAN+rVV10 single points in our DFT code, with a search for lower electronic states (36 atoms): 62 s on 16 vCPUs (Intel Xeon).", "LDA relaxation of the unit cell in our DFT code, with starts or steps proposed by the learned potential PET-MAD, and its Berry phases (4 atoms): 20 s on 8 vCPUs (AMD EPYC).", "LDA single points in our DFT code, with a search for lower electronic states (36 atoms): 26 s on 16 vCPUs (Intel Xeon).", "HSE06 relaxation of the unit cell in our DFT code, with starts or steps proposed by the learned potential PET-MAD (4 atoms): 129 s on 8 vCPUs (Intel Xeon).", "HSE06 single points in our DFT code, with a search for lower electronic states (36 atoms): 703 s on 16 vCPUs (Intel Xeon).", "r²SCAN relaxation of the unit cell in our DFT code, with starts or steps proposed by the learned potential PET-MAD, and its Berry phases (4 atoms): 26 s on 8 vCPUs (AMD EPYC).", "r²SCAN relaxations and elastic bands of a clean wall in our DFT code, with starts or steps proposed by the learned potential PET-MAD (36 atoms): 589 s on 16 vCPUs (AMD EPYC).", "r²SCAN single points in our DFT code, with a search for lower electronic states (36 atoms): 67 s on 16 vCPUs (Intel Xeon).", "PBEsol relaxation of the unit cell in our DFT code, with starts or steps proposed by the learned potential PET-MAD, and its Berry phases (4 atoms): 16 s on 8 vCPUs (AMD EPYC).", "PBEsol relaxations and elastic bands of a clean wall in our DFT code, with starts or steps proposed by the learned potential PET-MAD (36 atoms): 290 s on 16 vCPUs (AMD EPYC).", "PBEsol single points in our DFT code, with a search for lower electronic states (36 atoms): 27 s on 16 vCPUs (Intel Xeon).", "single point with r²SCAN, then the RPA, in our DFT code, 3 runs (20 atoms): 4,889 to 5,402 s each on 60 vCPUs (Intel Xeon)."]}